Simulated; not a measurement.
{"material": "amorphous C₃₄Si₂₉H₁₉N₁₈ at 2.584 g/cm³", "nominal_atomic_percent": {"C": 34.0, "H": 19.0, "N": 18.0, "Si": 29.0}, "how_its_cells_were_made": "Learned potentials (NEPs) cooled 6 melts of about 114 atoms (starting temperature 4000 K) at 8.7 to 35 K/ps, at the stated density. Of several coolings of each, the amorphous one of lowest energy was annealed by the learned potential PET-MAD. The amorphous ones were 6 from NEP89. VASP, in r²SCAN+rVV10 without spin, then relaxed each glass's atoms at 0 K. Springs hindered gas molecules from forming while it was hot. The density is an input. So fast a quench leaves far more dangling bonds than a real film has, and the composition may really crystallise or unmix.", "cell": "Number 2 of 6. One cell's values scatter about the glass's.", "atoms_in_the_cell": {"C": 38, "H": 21, "N": 21, "Si": 33}, "structure": {"method": "A learned potential's quench, last relaxed in r²SCAN+rVV10 by our DFT code.", "cubic_cell_side_angstrom": 10.296, "positions_angstrom": {"C": [[3.51, 5.96, 3.97], [1.15, 0.36, 1.78], [7.5, 9.37, 9.15], [5.98, 7.0, 4.93], [1.69, 2.67, 10.01], [9.95, 5.12, 7.33], [9.17, 0.79, 3.91], [4.69, 8.3, 3.25], [9.09, 2.66, 1.35], [5.92, 8.04, 3.97], [8.41, 8.29, 3.52], [7.81, 8.7, 0.18], [8.95, 8.84, 0.93], [8.09, 0.8, 2.98], [3.31, 3.18, 3.19], [6.63, 2.37, 2.06], [2.49, 0.69, 1.59], [8.12, 4.93, 1.74], [1.11, 3.05, 8.87], [8.89, 3.99, 4.82], [7.07, 8.85, 3.6], [6.91, 4.83, 6.97], [2.93, 8.26, 0.38], [7.92, 1.9, 2.03], [5.68, 0.19, 2.68], [8.07, 3.82, 9.64], [10.12, 4.97, 0.28], [5.93, 3.98, 4.31], [6.68, 7.83, 0.63], [9.13, 8.26, 2.32], [4.68, 9.5, 2.48], [8.84, 4.06, 0.67], [5.45, 1.59, 2.5], [1.85, 8.95, 9.78], [7.06, 0.64, 9.42], [4.03, 5.05, 6.54], [3.44, 7.42, 3.39], [6.96, 10.16, 3.12]], "H": [[1.93, 1.64, 10.2], [9.9, 2.73, 2.07], [6.6, 6.97, 10.24], [8.09, 6.39, 8.84], [9.76, 6.0, 0.42], [9.46, 1.98, 0.57], [8.88, 5.05, 4.52], [7.5, 1.22, 8.61], [3.71, 7.8, 10.05], [0.28, 6.37, 3.6], [8.38, 2.85, 9.24], [0.66, 3.11, 3.07], [9.06, 3.37, 3.94], [0.61, 4.85, 1.02], [5.75, 8.39, 0.51], [6.99, 3.73, 9.83], [7.82, 5.87, 1.3], [8.87, 5.19, 2.49], [1.88, 3.34, 0.55], [7.64, 0.92, 10.3], [6.74, 7.47, 1.64]], "N": [[9.89, 2.05, 6.61], [1.72, 6.87, 5.84], [3.17, 9.33, 5.64], [0.98, 8.9, 3.93], [1.47, 3.98, 5.36], [4.31, 2.78, 0.26], [5.22, 4.92, 1.75], [2.06, 6.13, 8.66], [2.12, 0.86, 7.4], [2.9, 5.39, 1.16], [4.17, 0.23, 9.71], [5.63, 9.86, 7.01], [7.2, 1.84, 5.93], [10.16, 7.89, 7.96], [10.12, 0.3, 8.96], [4.71, 5.06, 9.06], [8.86, 9.65, 6.39], [4.61, 7.64, 7.91], [5.29, 2.39, 7.94], [4.36, 1.56, 5.49], [1.7, 1.23, 4.55]], "Si": [[7.25, 3.61, 5.54], [1.74, 2.89, 4.03], [2.53, 5.36, 5.47], [8.25, 5.05, 8.22], [1.28, 7.63, 8.77], [3.8, 6.13, 8.05], [5.01, 5.53, 4.98], [2.88, 10.1, 8.58], [5.23, 4.13, 7.65], [4.78, 2.53, 4.11], [6.33, 8.46, 7.87], [3.68, 9.8, 0.94], [9.16, 9.4, 8.09], [10.18, 3.73, 6.09], [0.73, 4.84, 8.85], [3.75, 2.07, 1.8], [4.08, 9.04, 7.06], [0.49, 7.62, 2.8], [5.7, 1.25, 6.6], [0.61, 1.55, 7.91], [4.32, 4.56, 0.32], [3.7, 4.85, 2.62], [2.31, 8.19, 4.74], [8.75, 0.98, 5.69], [0.29, 9.8, 0.27], [6.56, 4.17, 2.47], [2.8, 0.74, 5.75], [5.21, 1.58, 9.49], [0.59, 0.31, 3.56], [7.09, 6.83, 6.32], [2.49, 7.04, 1.69], [8.89, 8.09, 5.37], [0.08, 6.82, 6.51]]}}, "density": {"method": "It's an input.", "g_per_cm3": 2.58}, "pressure": {"method": "The static pressure at that density, in r²SCAN+rVV10 by our DFT code.", "known_error": "It was within 1.5 GPa of VASP's in 19 films. It depends on the quench, and isn't a prediction of a deposited film's stress.", "gpa": -1.2}, "thermal_conductivity": {"method": "Calculated by the harmonic theory of Allen and Feldman, in r²SCAN+rVV10 without spin, by our plane-wave PAW DFT code. That relaxed the cell's atoms again at its volume, to 0.003 eV/Å, and found its force constants by perturbation theory, at 500 eV and the k-point (¼, ¼, ¼). They were interpolated to 4×4×4 wavevectors. The long-ranged forces of the Born charges are left out in this cell, where the filled and empty levels at that k-point, which may be a defect's, lie within 0.5 eV, and the levels there are smeared by 0.05 eV. A mode's diffusivity sums its couplings to the others by the heat flux, and we gave that sum's delta function a Gaussian's standard deviation of 2 meV, which is four spacings of the lower half of the modes. The modes have Bose–Einstein statistics, and the structure is frozen at every temperature. Anharmonicity, the long free paths of sound waves, any electrons' heat and a film's interfaces are left out.", "known_error": "It failed its check, and can read far too low. For 17 films of silicon nitride, silicon and carbon at room temperature, it gave a median 0.7 of the measured value, and 0.4 to 1.0 for eight in ten. It told them apart no better than one constant does. Hydrogenated silicon came out at a third of the measured value, and a bulk diamond-like carbon at under a tenth. Three carbon films read 0.8 to 1.5 at room temperature, and 0.4 to 0.9 at 100 K.", "cautions": ["Some of these results are doubtful; see the notes after them."], "at_300_k_w_per_m_k": 1.18, "along_x_y_and_z_at_300_k_w_per_m_k": [1.16, 1.19, 1.19], "by_temperature_w_per_m_k": {"100 K": 0.463, "150 K": 0.736, "200 K": 0.936, "250 K": 1.08, "300 K": 1.18, "400 K": 1.31, "500 K": 1.39, "600 K": 1.44}, "notes_on_the_results": {"cautions": ["In this cell, halving or doubling the Gaussian changes the value at 100 K by 22%."]}}, "run_times": ["r²SCAN+rVV10 relaxation, perturbation theory and Allen–Feldman sums in our DFT code (113 atoms): 617 s on 16 vCPUs (AMD EPYC)."]}